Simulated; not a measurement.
{"formula": "Rb2KPuCl6", "space_group": "P2_1/c", "property": "refractive index and optical absorption", "method": {"name": "r²SCAN+rVV10 by independent particles, moved to HSE06's gap, without excitons, local fields, phonons or spin–orbit coupling", "program": "dft", "known_error": "We have no test on magnets, and in our tests on 54 other crystals with direct gaps over 1.2 eV, it missed the refractive index measured below the gap by 3% on average."}, "notes": ["Spin–orbit coupling, which is left out, splits a partly filled f shell, and may change the gap and this spectrum markedly.", "The onsets share the error of HSE06's gap. We have no test on such magnets, and in our tests on four magnetic dioxides of actinides HSE06 missed the measured gap by 0.3 eV on average.", "Coordinates of k are in the reciprocal axes of the conventional cell.", "The remaining notes are on the crystal's structure and ground state.", "A partly filled 5f shell has several states in r²SCAN, and a calculation can end in one that is up to 0.1 eV per atom above the lowest, with another gap and another ranking of the magnetic orders.", "r²SCAN puts the filled 5f levels of plutonium too high and the empty ones too low, so the real gap may be much wider than r²SCAN's, as it was by 1.5 to 2 eV in our tests of three dioxides.", "With spin–orbit coupling a gap in r²SCAN+rVV10 is usually too narrow, so it needn't be nearer the real one than the gap without.", "r²SCAN+rVV10 can choose the wrong magnetic order, or give one to a crystal that really has none."], "caution": "Some of these results are doubtful; see the notes after them.", "values": {"refractive_index_at_long_wavelengths": 1.57, "electronic_permittivity": 2.48, "refractive_index_at_589_nm": 1.59, "birefringence_at_long_wavelengths": 0.005, "birefringence_at_589_nm": 0.005, "abbe_number": 57, "onset_of_direct_absorption_at_1_per_μm_eV": 6.1, "onset_above_band_gap_eV": 2.36, "onset_of_direct_absorption_at_10_per_μm_eV": 6.35, "direct_absorption_at_589_nm_per_μm": 0, "efficiency_of_an_ideal_solar_cell_0.5_μm_thick_by_direct_absorption_percent": 0.0}, "structure": {"cell": {"a": 7.446, "b": 8.085, "c": 13.065, "beta": 123.67}, "sites": [["Rb", "4e", 0.2191, 0.0782, 0.7494], ["K", "2a", 0, 0, 0], ["Pu", "2d", 0.5, 0, 0.5], ["Cl", "4e", 0.1501, 0.1793, 0.4468], ["Cl", "4e", 0.2682, 0.715, 0.4395], ["Cl", "4e", 0.3774, 0.0422, 0.2625]], "relaxed_in": "r²SCAN+rVV10", "starting_structure": "a calculated one from the Alexandria database"}, "ground_state": {"method": "r²SCAN+rVV10", "program": "dft", "energy_above_hull_meV_per_atom": 31, "magnetic_order": "ferromagnetic", "kind_of_order_is_decided_in_this_method": false}, "notes_on_the_results": {"notes": ["Every transition is moved up by 2.61 eV, which makes the least direct gap 3.76 eV, as in HSE06. The band gap in HSE06 is 3.74 eV, and without phonons nothing is absorbed between the two.", "The transition across r²SCAN+rVV10's least direct gap, at the zone-boundary point k = (0, 0.5, 0.5), is forbidden or nearly so: its Kane energy 2|p|²/m is under 0.01 eV. No transition at that point up to 3.0 eV higher has a mean Kane energy of 1 eV.", "Direct absorption that is under 1 per μm, but can still matter in a thick piece, begins at the least direct gap of 3.76 eV.", "The polarisations' onsets lie close together: their spread, from where one reaches 1 per μm to where all do, is 0.05 eV.", "Up to 11 eV, the mean ε₂, smoothed by 0.1 eV, has peaks of 1.2 at 6.5 eV, 0.93 at 8.3 eV, 2.7 at 9.4 eV and 2.8 at 10.3 eV.", "The shift exceeds the gap that it corrects, so the strength of the absorption near the edge is uncertain. Where that absorption is strong, the index is uncertain too, even at long wavelengths. In a magnet one shift for all transitions is crude, and those within an ion's own shell, which colour many such crystals, are missing. With Pu, spin–orbit coupling could lower the edge by anything from almost nothing to about 1.2 eV, and no value from this spectrum is corrected for that. If p, d or f levels of Pu form a band edge, spin–orbit coupling mixes them, which can brighten a weak or forbidden transition, though not one that parity forbids. r²SCAN+rVV10 misplaces the f levels of Pu, so the transitions from or to them are unreliable.", "The remaining notes are on the crystal's structure and ground state.", "The ground state's moments on plutonium are the spins alone, without the orbital moments that spin–orbit coupling brings. The real moments on plutonium, and their order, may be quite different, or they may vanish.", "The magnetic order is undecided, since the lowest states are too close to rank with confidence."]}, "run_times": {"this_property": ["HSE06 single point with band energies, 2 runs (20 atoms, 12 k-points, bands at 6 k-points, spin-polarised): 6.2 to 11 min each on 32 vCPUs.", "PBEsol+U single point, 2 runs (20 atoms, 4 k-points, spin-polarised): 27 s to 3.4 min each on 4 vCPUs (Intel Xeon).", "PBEsol+U search for the lowest filling of the orbitals (20 atoms, 4 k-points, spin-polarised, light settings): 3.8 min on 4 vCPUs (Intel Xeon).", "r²SCAN+rVV10 single point with independent-particle optics, with its SCF unconverged (20 atoms, 64 k-points, 137 empty bands, spin-polarised): 7.0 min on 16 vCPUs (Intel Xeon).", "r²SCAN+rVV10 single point with independent-particle optics (20 atoms, 64 k-points, 137 empty bands, k·p interpolation between the k-points, spin-polarised): 41 min on 32 vCPUs (Intel Xeon).", "r²SCAN+rVV10 single point with independent-particle optics (20 atoms, 64 k-points, 1 k-point for the optics, 57 empty bands, spin-polarised): 18 min on 16 vCPUs (Intel Xeon).", "Together these used 38 vCPU-hours."]}}